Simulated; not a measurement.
{"formula": "TaGeAs", "space_group": "P4/nmm", "property": "plasma frequency and Fermi velocity", "method": {"name": "r²SCAN", "program": "The DFT code and BoltzTraP2 26.3.1", "known_error": "In our tests on 28 metals, its plasma frequencies missed the measured ones by 13% in the median and were mostly too high, most of all in the magnets Fe and FeSn, at 1.7 and 2.6 times the measured."}, "notes": ["BoltzTraP2 interpolated the bands from 8748 irreducible k-points. The sums over the Fermi surface are at 300 K, without spin–orbit coupling. The plasma frequency is Drude's, unscreened. All electrons are taken to have one mean free path λ, which isn't calculated. Correlations that make electrons heavier are left out."], "values": {"plasma_frequency_eV": 2.64, "rms_fermi_velocity_1e5_m_per_s": 4.11, "resistivity_times_mean_free_path_1e-16_ohm_m2": 31.8, "lowest_plasma_frequency_eV": 2.14, "highest_plasma_frequency_eV": 2.85, "resistivity_times_mean_free_path_along_best_axis_1e-16_ohm_m2": 26.8, "resistivity_times_mean_free_path_along_worst_axis_1e-16_ohm_m2": 50.8}, "structure": {"origin_choice": 2, "cell": {"a": 3.588, "c": 7.89}, "sites": [["Ta", "2c", 0.25, 0.25, 0.2622], ["Ge", "2a", 0.75, 0.25, 0], ["As", "2c", 0.25, 0.25, 0.6102]], "relaxed_in": "r²SCAN", "starting_structure": "a calculated one, made by putting other elements into a structure from the Materials Project or the Crystallography Open Database and relaxing it with the learned potential PET-OMat"}, "ground_state": {"method": "r²SCAN", "program": "dft", "energy_above_hull_meV_per_atom": 33, "magnetic_order": "none"}, "notes_on_the_results": {"notes": ["The plasma frequency is 2.85 eV in the ab plane and 2.14 along c, with a root mean square of 2.64. On their own k-mesh, these sums have 0.27 states per eV and atom at the Fermi level.", "The resistivity times λ is 26.8 × 10⁻¹⁶ Ω m² in the ab plane and 50.8 along c, with a harmonic mean of 31.8."]}, "run_times": {"this_property": ["r²SCAN single point with band energies, 7 runs (6 atoms, 432 k-points): from 12 s (bands at 75 k-points) to 23 s (bands at 320 k-points) on 4 vCPUs (AMD EPYC), summing to 2.0 min.", "r²SCAN single point with band energies, 8 runs (6 atoms, 432 k-points): from 7 s (bands at 455 k-points) to 20 s (bands at 2,187 k-points) on 16 vCPUs (AMD EPYC), summing to 2.1 min.", "BoltzTraP2, band interpolation and Boltzmann transport, 4 runs (6 atoms, 5 bands): from 3 s (75 irreducible k-points) to 11 s (1,240 irreducible k-points) on 4 vCPUs, summing to 26 s.", "BoltzTraP2, band interpolation and Boltzmann transport, 2 runs (6 atoms, 5 bands): 44 s (3,230 irreducible k-points) and 5.8 min (8,748 irreducible k-points) on 32 vCPUs (Intel Xeon).", "Together these used 4.2 vCPU-hours."]}}